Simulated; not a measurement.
{"formula": "Ac2SbH3", "space_group": "C2/m", "property": "electric field gradients and quadrupole couplings", "method": {"name": "r²SCAN", "program": "dft", "known_error": "In our tests on 74 crystals, 83 quadrupole couplings of various elements lay typically 10% from the measured ones, and within 25% four times in five, though small ones can be far off."}, "notes": ["The gradients are for atoms at rest. Vzz is the tensor's principal value of largest size. A coupling is the size of eQVzz/h, for the isotope's tabulated quadrupole moment Q (Stone, IAEA, INDC(NDS)-0833, 2021). A site's number counts its element's sites in the structure's order.", "Spin–orbit coupling is left out, which can move the gradients at and beside Sb. In our tests it moved some heavy elements' by next to nothing, and Bi's in Bi₂Se₃ by over half.", "We haven't compared a gradient at Ac1 and Ac2 with measurement, so the known error doesn't cover it.", "Our tests had no ²H.", "The remaining notes are on the crystal's structure and ground state.", "The gap in r²SCAN is typically 20 to 30% too narrow, by our tests."], "values": {"sites": {"Ac1": {"Vzz_1e21_V_per_m2": 12.9, "asymmetry": 0.73}, "Ac2": {"Vzz_1e21_V_per_m2": -9.93, "asymmetry": 0.02}, "Sb": {"Vzz_1e21_V_per_m2": 4.92, "asymmetry": 0.23, "Vzz_axis": "towards a neighbouring Ac", "isotope": "121Sb", "quadrupole_coupling_size_MHz": 64.6, "highest_NQR_line_MHz": 19.2}, "H1": {"Vzz_1e21_V_per_m2": 0.13, "asymmetry": 0.48, "isotope": "2H", "quadrupole_coupling_size_MHz": 0.009, "highest_NQR_line_MHz": 0.0078}, "H2": {"Vzz_1e21_V_per_m2": 0.117, "asymmetry": 0.33, "isotope": "2H", "quadrupole_coupling_size_MHz": 0.0081, "highest_NQR_line_MHz": 0.0067}, "H3": {"Vzz_1e21_V_per_m2": -0.35, "asymmetry": 0.2, "isotope": "2H", "quadrupole_coupling_size_MHz": 0.024, "highest_NQR_line_MHz": 0.019}}}, "structure": {"cell": {"a": 16.527, "b": 4.324, "c": 7.854, "beta": 114.92}, "sites": [["Ac", "4i", 0.0276, 0, 0.2627], ["Ac", "4i", 0.2946, 0, 0.3047], ["Sb", "4i", 0.3689, 0, 0.9525], ["H", "4i", 0.0946, 0, 0.6211], ["H", "4i", 0.1935, 0, 0.4788], ["H", "4i", 0.4362, 0, 0.5808]], "relaxed_in": "r²SCAN", "starting_structure": "a calculated one from the Alexandria database"}, "ground_state": {"method": "r²SCAN", "program": "dft", "energy_above_hull_meV_per_atom": 21, "magnetic_order": "none"}, "notes_on_the_results": {"notes": ["By Löwdin's projections, Sb's p orbital along the axis of Vzz holds 1.23 electrons, and the two across it 1.26 each on average. These counts move charge from anions to cations, so they compare only between sites with like neighbours, and to about 0.03 electron. In our tests an imbalance of under 0.2 electron followed the gradient poorly."]}, "run_times": {"this_property": ["r²SCAN single point with electric field gradients (12 atoms, 160 k-points): 28 s on 4 vCPUs (Intel Xeon).", "r²SCAN single point (12 atoms, 160 k-points): 41 s on 4 vCPUs (Intel Xeon).", "Together these used 4.6 vCPU-minutes."]}}